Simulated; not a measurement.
{"formula": "C3H8MgN2O6", "space_group": "P2_12_12_1", "property": "relaxed structure and formation energy", "method": {"name": "r²SCAN+rVV10", "program": "dft", "known_error": "On molecular and organic crystals with hydrogen in our tests, none with a Hubbard U, it put 14 formation energies 0.1 eV per atom below their measured enthalpies, and made volumes 5% too small, on average. Its competing phases and elements may have used any of our builds. Put on one zero, their energies agreed within 0.13 meV per atom in nine of ten, but about one magnetic run in fifty ended in another state."}, "notes": ["The hull is built from a list of measured and predicted phases of these elements, in the same method. Most of those were relaxed by a learned potential and then loosely by DFT, which in a few left the potential's cell as it was.", "The formation energy leaves out zero-point energy, which matters with so much hydrogen, and in our tests those of compounds rich in N–H bonds lay 0.06 to 0.19 eV per atom below their measured enthalpies.", "An organic compound can lie far above the hull and still keep, since its bonds change only over high barriers.", "The groups are judged by their atoms' distances, and leave out bonds to metals.", "A label such as N1 counts that element's sites, in the structure's order.", "The formation energy is relative to N₂ molecules, H₂ molecules, hcp Mg, graphite and O₂ molecules.", "Our list of phases has no other structure of this formula, so none was compared.", "The gap in r²SCAN+rVV10 is typically 20 to 30% too narrow, by our tests."], "values": {"formation_energy_eV_per_atom": -0.958, "energy_above_hull_meV_per_atom": 172, "cohesive_energy_eV_per_atom": 4.47, "band_gap_eV": 5.45, "gap_is_direct": false, "least_direct_gap_eV": 5.47, "density_g_per_cm3": 1.62, "volume_Å3_per_atom": 9.86, "magnetic_order": "none", "covalent_groups_of_non_metals_per_formula_unit": {"N2H5": 1, "CHO2": 3}, "dimensions_of_bonding": 3, "is_polar": false, "nearest_neighbours_Å": {"N–H": 1.02, "H–C": 1.1, "C–O": 1.25, "Mg–O": 2.03}, "neighbours": {"N1": "2 H at 1.02 Å (106° apart) and 1 N at 1.45 Å", "N2": "3 H at 1.04 Å and 1 N at 1.45 Å", "H1, H2 and H3": "1 C at 1.10 to 1.11 Å", "H4": "1 N at 1.04 Å, facing 1 N at 2.03 Å (N–H···N 177°)", "H5 and H8": "1 N at 1.02 Å, facing 1 O at 2.32 to 2.45 Å (N–H···O 134 to 159°)", "H6 and H7": "1 N at 1.04 Å, facing 1 O at 1.79 to 1.83 Å (N–H···O 159 to 173°)", "Mg": "6 O at 2.03 to 2.09 Å [MgO₆ octahedron, angles 82 to 95°]", "C1, C2 and C3": "1 H at 1.10 to 1.11 Å and 2 O at 1.25 to 1.26 Å (O–C–O 124 to 125°)", "O1, O2, O3, O4, O5 and O6": "1 C at 1.25 to 1.26 Å and 1 Mg at 2.03 to 2.09 Å"}, "lowest_mixture_of_other_formulas": [{"formula": "(NH4)2CO3·H2O", "space_group": "Pnma", "share_of_atoms": 0.425, "formation_energy_eV_per_atom": -0.855, "structure_is_from": "OQMD"}, {"formula": "NH4CH2O2N", "space_group": "Ibam", "share_of_atoms": 0.275, "formation_energy_eV_per_atom": -0.731, "structure_is_from": "the Materials Project"}, {"formula": "MgCO3", "space_group": "R-3c", "share_of_atoms": 0.25, "formation_energy_eV_per_atom": -2.26, "structure_is_from": "the Materials Project"}, {"formula": "C", "share_of_atoms": 0.05}], "energy_above_that_mixture_meV_per_atom": 172}, "measured": ["Measured at 292 K: a = 7.429 Å, b = 7.889 Å and c = 13.780 Å (Chen et al., Inorganic Chemistry Frontiers, 2013; COD 4350736). The relaxed volume is 2.4% smaller. In the measured cell, the relaxed fractional coordinates put every atom but H within 0.11 Å of its measured place, and every H within 0.37 Å. A measured place of H is often rough, above all where it was found with X-rays, which hardly see H and put it too near the atom that it is bonded to.", "Measured: volume 10.10 Å³/atom (292 K, diffraction).", "Measured: volume 10.02 Å³/atom (110 K, diffraction)."], "structure": {"cell": {"a": 7.323, "b": 7.858, "c": 13.702}, "sites": [["N", "4a", 0.1765, 0.2152, 0.0391], ["N", "4a", 0.2411, 0.682, 0.4634], ["H", "4a", -0.0081, 0.4873, 0.7839], ["H", "4a", 0.02, 0.3291, 0.4825], ["H", "4a", 0.0336, 0.9293, 0.3109], ["H", "4a", 0.0992, 0.6886, 0.4613], ["H", "4a", 0.2312, 0.0959, 0.0357], ["H", "4a", 0.2181, 0.4419, 0.9793], ["H", "4a", 0.2044, 0.2818, 0.8965], ["H", "4a", 0.2225, 0.266, 0.103], ["Mg", "4a", 0.2379, 0.2815, 0.6643], ["C", "4a", 0.0055, 0.6955, 0.9973], ["C", "4a", 0.0058, 0.9832, 0.2376], ["C", "4a", 0.0088, 0.0578, 0.7855], ["O", "4a", 0.0757, 0.4959, 0.6433], ["O", "4a", 0.081, 0.1326, 0.5727], ["O", "4a", 0.0936, 0.9247, 0.1669], ["O", "4a", 0.0952, 0.1968, 0.787], ["O", "4a", 0.1114, 0.5989, 0.2685], ["O", "4a", 0.1219, 0.6153, 0.0472]], "relaxed_in": "r²SCAN+rVV10", "before_relaxation": {"source": "a measured one from the Crystallography Open Database", "space_group": "P2_12_12_1", "cell": {"a": 7.429, "b": 7.889, "c": 13.78}, "sites": [["N", "4a", 0.1741, 0.2133, 0.0321], ["N", "4a", 0.2393, 0.679, 0.4637], ["H", "4a", 0.0018, 0.4964, 0.7751], ["H", "4a", 0.0216, 0.3058, 0.4857], ["H", "4a", 0.0263, 0.9472, 0.2954], ["H", "4a", 0.1205, 0.6876, 0.4705], ["H", "4a", 0.203, 0.1051, 0.0146], ["H", "4a", 0.2271, 0.4278, 0.974], ["H", "4a", 0.2297, 0.2901, 0.9039], ["H", "4a", 0.236, 0.23, 0.0894], ["Mg", "4a", 0.2414, 0.2741, 0.6646], ["C", "4a", 0.003, 0.6936, 0.9984], ["C", "4a", 0.0042, 0.9931, 0.2344], ["C", "4a", 0.0049, 0.053, 0.784], ["O", "4a", 0.0795, 0.4896, 0.6485], ["O", "4a", 0.0817, 0.1335, 0.5704], ["O", "4a", 0.0905, 0.933, 0.1659], ["O", "4a", 0.0983, 0.184, 0.7852], ["O", "4a", 0.1083, 0.6076, 0.2699], ["O", "4a", 0.1179, 0.6202, 0.0489]]}}, "notes_on_the_results": {"notes": ["DFT reaches this structure both by itself and after a learned potential has taken the relaxation's first steps. No distortion of lower symmetry was looked for, except any that an order of spins or orbitals brings, so the crystal may be unstable against one.", "The relaxed crystal is itself among the listed phases, one from the Materials Project, and the Materials Project or the COD lists a sample in its space group.", "No moments survive from a start with parallel spins.", "The band gap is indirect, from the zone-boundary point k = (0, 0.5, 0) to the zone-boundary point k = (0.5, 0, 0.5). The least direct gap lies at the zone-boundary point k = (0.5, 0, 0). Here k is in the reciprocal axes of the conventional cell."]}, "run_times": {"relaxation_and_ground_state": ["The learned potential PET-MAD, first guess at the structure, which DFT may not use (80 atoms): 33 s on 4 vCPUs (AMD EPYC).", "r²SCAN+rVV10 single point, 2 runs (80 atoms, 18 k-points, spin-polarised): 30 to 32 s each on 16 vCPUs (AMD EPYC).", "r²SCAN+rVV10 relaxation, 4 runs (80 atoms): from 24 s (8 k-points, 3 steps) to 58 s (18 k-points, 10 steps) on 16 vCPUs, summing to 2.5 min.", "r²SCAN+rVV10 single point with band energies, 2 runs (80 atoms, 18 k-points): 29 s (bands at 12 k-points) and 64 s (bands at 23 k-points) on 16 vCPUs (AMD EPYC).", "Together these used 84 vCPU-minutes."]}}